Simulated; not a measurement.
{"material": "amorphous Al₅₁B₄₉ oxide", "family": "silicate glasses and oxynitrides", "design": {"base": "Al", "second": "B", "second_percent": 49, "third": null, "third_percent": 0, "fourth": null, "fourth_percent": 0, "nitrogen": 0}, "nominal_atomic_percent": {"Al": 20.4, "B": 19.6, "O": 60.0}, "method": "One cell of this glass, which learned potentials quenched from the melt and DFT then relaxed. One cell's values scatter about the glass's. Springs kept the hot anions from pairing. So fast a quench leaves more disorder than a real glass has, and the composition may really crystallise or unmix. VASP then calculated the cells in r²SCAN+rVV10 at one k-point, without spin. A learned potential proposes how the ions follow a strain or a field, and directions in which it slides are pinned. That can leave one cell's modulus a fifth too high. The moduli are Voigt's averages, an upper bound. Neighbours are counted within 1.32 times the cation's usual distance to its three nearest anions, and their means are over the cations. The mean bond length averages each kind of bond's median. The formation energy is from the elements' crystals and molecules, with no correction. The electrons' responses are plain r²SCAN's. The spectrum is of independent electrons on a finer mesh, with the empty bands raised by HSE06's shift. Tauc's line is fitted where α is 30,000 to 200,000 per cm, and no gap is given where it ends well below the cells' lowest transitions. The index is at 633 nm, from ε∞ in a finite field, with that spectrum's dispersion.", "check_against_measurements": {"summary": "Against measurements on dense films and bulk glasses of oxides and oxynitrides, this method's mean error, and its root-mean-square error in a change, were: density 1% low and 5% (45 cases); Young's modulus 18% low and 21% (29 cases); index 1% high and 3% (34 cases); dielectric constant κ 3% low and 37% (76 cases); Tauc gap 13% low and 23% (31 cases, and 1 with no value). Over amorphous materials of all sorts, they were 1% high and 2% for 50 bond lengths, and 1% high and 13% for 53 coordination numbers. No formation energy or thermal conductivity was compared.", "properties": {"density": {"bar": "met", "least_change_taken_as_resolved": "12%"}, "Young's modulus": {"bar": "missed, with an error in a change of 21% (23% among films), against a bar of 11% and 64% for predicting no change", "least_change_taken_as_resolved": "26%"}, "refractive index": {"bar": "missed, with an error in a change of 4.1% among films, against a bar of 3.5% and 19% for predicting no change", "least_change_taken_as_resolved": "7%"}, "dielectric constant κ": {"bar": "missed, with an error in a change of 37% (45% among films), against a bar of 15% and 90% for predicting no change", "least_change_taken_as_resolved": "57%"}, "Tauc gap": {"bar": "missed, with an error in a change of 23%, against a bar of 9% and 39% for predicting no change", "least_change_taken_as_resolved": "26%"}, "mean bond length": {"bar": "missed, with an error in a change of 2.7% among films, against a bar of 2% and 22% for predicting no change", "least_change_taken_as_resolved": "4%"}, "mean coordination number": {"bar": "missed, with an error in a change of 13% (15% among films), against a bar of 10% and 69% for predicting no change", "least_change_taken_as_resolved": "17%"}}}, "atoms_in_the_cell": {"Al": 21, "B": 19, "O": 60}, "density_g_per_cm3": 2.449, "youngs_modulus_gpa": 68.544, "mean_coordination": 3.775, "mean_bond_length_angstrom": 1.635, "formation_energy_ev_per_atom": -2.872, "static_dielectric_constant": 5.982, "refractive_index": 1.559, "tauc_gap_ev": 6.405, "bulk_modulus_gpa": 44.466, "shear_modulus_gpa": 27.57, "electronic_dielectric_constant": 2.399, "hse06_gap_between_levels_at_gamma_ev": 6.031, "failures": [], "structure_from_the_learned_potential": {"cubic_cell_side_angstrom": 10.544, "positions_angstrom": {"Al": [[2.156, 5.802, 5.066], [9.762, 6.279, 8.666], [9.711, 6.349, 5.569], [5.423, 4.845, 2.03], [9.149, 8.456, 2.402], [8.716, 2.909, 1.563], [0.086, 5.163, 2.814], [7.405, 8.226, 10.036], [3.563, 7.939, 6.32], [1.542, 10.192, 2.3], [7.871, 8.121, 7.005], [2.699, 2.206, 9.295], [6.6, 5.661, 8.529], [4.537, 7.254, 9.341], [4.985, 3.752, 5.144], [1.621, 10.422, 5.295], [5.467, 1.868, 7.825], [3.703, 10.14, 7.817], [8.129, 3.407, 9.071], [10.362, 8.78, 0.154], [0.276, 3.251, 9.506]], "B": [[9.73, 3.035, 6.721], [1.824, 10.428, 10.08], [5.183, 3.614, 9.916], [5.845, 0.066, 9.986], [5.87, 9.35, 5.657], [3.595, 7.021, 1.519], [2.365, 3.507, 3.371], [0.429, 2.082, 2.934], [8.246, 5.647, 2.385], [0.559, 5.917, 0.115], [4.482, 2.401, 3.094], [9.474, 9.195, 4.938], [2.733, 8.256, 3.563], [3.94, 5.242, 7.183], [1.406, 2.44, 6.699], [7.417, 2.534, 6.675], [4.766, 0.916, 5.331], [7.014, 5.769, 5.688], [6.123, 1.712, 1.441]], "O": [[7.061, 2.629, 1.757], [4.358, 1.985, 4.586], [2.341, 9.558, 3.797], [0.63, 9.906, 9.703], [2.874, 7.99, 2.251], [10.429, 6.168, 7.101], [6.131, 9.345, 10.306], [4.05, 8.393, 8.108], [0.376, 5.025, 9.626], [6.271, 6.914, 9.717], [9.128, 6.695, 2.644], [5.224, 3.657, 3.338], [3.533, 7.16, 0.167], [1.922, 1.383, 6.104], [0.224, 9.04, 1.878], [8.539, 7.967, 8.641], [4.696, 5.741, 8.245], [5.067, 1.446, 2.235], [9.139, 8.058, 5.754], [6.984, 5.681, 2.026], [5.849, 5.286, 5.298], [2.801, 4.388, 4.315], [2.777, 7.398, 4.62], [0.906, 5.693, 1.377], [9.031, 4.465, 2.398], [0.479, 5.881, 4.423], [9.179, 3.036, 10.429], [8.332, 5.209, 8.8], [9.8, 1.878, 2.368], [4.411, 2.753, 9.099], [6.936, 9.475, 6.502], [3.017, 6.162, 6.63], [5.507, 10.45, 4.855], [4.418, 0.917, 6.7], [1.51, 2.548, 10.471], [8.747, 9.321, 3.804], [2.309, 10.481, 0.782], [5.25, 0.319, 8.774], [3.136, 2.699, 2.669], [0.088, 7.136, 10.123], [1.178, 1.036, 3.345], [6.245, 1.142, 0.182], [4.84, 4.029, 0.561], [0.344, 3.101, 6.043], [5.114, 8.245, 5.592], [4.044, 4.018, 6.681], [4.267, 6.114, 2.219], [8.219, 5.59, 5.095], [7.334, 2.084, 8.004], [2.649, 9.469, 6.445], [6.166, 2.71, 6.209], [0.942, 3.452, 3.108], [2.653, 0.424, 9.034], [8.63, 8.616, 0.696], [7.031, 6.521, 6.935], [10.505, 9.932, 5.325], [6.382, 3.995, 9.302], [9.677, 3.06, 8.088], [8.55, 2.873, 6.034], [1.715, 2.874, 7.973]]}}, "structure_relaxed_by_dft": {"cubic_cell_side_angstrom": 10.55, "positions_angstrom": {"Al": [[2.15, 5.806, 5.073], [9.77, 6.27, 8.69], [9.713, 6.343, 5.574], [5.429, 4.853, 2.034], [9.166, 8.473, 2.412], [8.711, 2.919, 1.57], [0.088, 5.172, 2.819], [7.412, 8.232, 10.057], [3.573, 7.941, 6.326], [1.566, 10.192, 2.297], [7.894, 8.123, 7.022], [2.693, 2.201, 9.294], [6.609, 5.672, 8.545], [4.526, 7.242, 9.347], [4.979, 3.752, 5.151], [1.639, 10.429, 5.306], [5.462, 1.869, 7.825], [3.724, 10.141, 7.824], [8.13, 3.409, 9.081], [10.369, 8.777, 0.155], [0.266, 3.241, 9.514]], "B": [[9.738, 3.057, 6.722], [1.83, 10.423, 10.078], [5.181, 3.619, 9.915], [5.862, 0.085, 9.987], [5.886, 9.346, 5.646], [3.583, 7.016, 1.522], [2.354, 3.51, 3.373], [0.42, 2.079, 2.927], [8.252, 5.666, 2.377], [0.573, 5.909, 0.128], [4.479, 2.4, 3.1], [9.5, 9.202, 4.958], [2.729, 8.26, 3.57], [3.934, 5.239, 7.196], [1.415, 2.455, 6.691], [7.416, 2.549, 6.671], [4.772, 0.907, 5.323], [7.011, 5.778, 5.685], [6.118, 1.736, 1.436]], "O": [[7.053, 2.661, 1.744], [4.357, 1.981, 4.585], [2.352, 9.57, 3.807], [0.63, 9.901, 9.702], [2.863, 7.992, 2.256], [10.407, 6.117, 7.112], [6.173, 9.383, 10.328], [4.067, 8.391, 8.115], [0.38, 5.012, 9.647], [6.262, 6.933, 9.725], [9.144, 6.712, 2.641], [5.22, 3.667, 3.343], [3.516, 7.149, 0.165], [1.928, 1.406, 6.074], [0.234, 9.052, 1.879], [8.546, 7.962, 8.663], [4.692, 5.736, 8.259], [5.072, 1.447, 2.238], [9.17, 8.057, 5.779], [6.983, 5.697, 2.03], [5.84, 5.287, 5.321], [2.789, 4.391, 4.324], [2.764, 7.403, 4.629], [0.931, 5.696, 1.391], [9.043, 4.483, 2.373], [0.473, 5.886, 4.43], [9.178, 3.018, 10.437], [8.336, 5.215, 8.846], [9.78, 1.884, 2.385], [4.402, 2.754, 9.103], [6.955, 9.467, 6.495], [3.018, 6.169, 6.635], [5.519, 10.45, 4.847], [4.433, 0.904, 6.696], [1.495, 2.516, 10.469], [8.763, 9.323, 3.825], [2.327, 10.465, 0.773], [5.261, 0.316, 8.767], [3.132, 2.702, 2.672], [0.089, 7.129, 10.137], [1.182, 1.036, 3.318], [6.224, 1.184, 0.165], [4.858, 4.039, 0.56], [0.346, 3.122, 6.04], [5.119, 8.243, 5.588], [4.033, 4.016, 6.681], [4.261, 6.113, 2.226], [8.211, 5.616, 5.073], [7.335, 2.089, 8.005], [2.671, 9.479, 6.45], [6.158, 2.712, 6.209], [0.933, 3.455, 3.105], [2.661, 0.42, 9.027], [8.641, 8.619, 0.708], [7.05, 6.519, 6.949], [10.534, 9.936, 5.347], [6.378, 3.996, 9.283], [9.68, 3.073, 8.092], [8.55, 2.9, 6.035], [1.716, 2.876, 7.973]]}}, "run_times": ["melt and quench on the learned potential PET-MAD-S 1.6, 6 runs (100 atoms): 5,063 to 7,289 s each on 4 vCPUs (AMD EPYC, Intel Xeon).", "r²SCAN+rVV10 relaxation in VASP, 6 runs (100 atoms): 172 to 395 s each on 16 vCPUs (AMD EPYC, Intel Xeon).", "r²SCAN response to a field in VASP, 4 runs (100 atoms): 541 to 691 s each on 16 vCPUs (Intel Xeon).", "r²SCAN+rVV10 force constants in VASP, 4 runs (100 atoms): 383 to 854 s each on 16 vCPUs (AMD EPYC, Intel Xeon).", "r²SCAN+rVV10 elastic constants in VASP, 5 runs (100 atoms): 502 to 876 s each on 16 vCPUs (AMD EPYC, Intel Xeon).", "HSE06 levels in VASP, 4 runs (100 atoms): 81 to 134 s each on 16 vCPUs (AMD EPYC, Intel Xeon).", "r²SCAN optical spectrum in VASP, 4 runs (100 atoms): 277 to 333 s each on 16 vCPUs (AMD EPYC, Intel Xeon).", "r²SCAN+rVV10 elastic constants in VASP, with no result: 786 s on 16 vCPUs (AMD EPYC)."]}